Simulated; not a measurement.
{"formula": "Sc2InS", "space_group": "R-3m", "property": "vacancy", "of": {"defect": "Sc vacancy", "charge": 0}, "method": {"name": "r²SCAN supercell, relaxed in a fixed cell", "program": "dft", "known_error": "In 25 pure metals the vacancy's energy was 0.3 eV from the measured one on average and up to 1.1 eV off; no alloy or metallic compound was checked, and of magnetic compounds only two oxides, whose O vacancies were 0.3 and 0.9 eV too high."}, "notes": ["It is in a supercell of 48 atoms that repeats every 10.6 Å.", "In the compound the chemical potential of Sc is at most its element's, and wherever it is lower, the vacancy costs less by as much."], "values": {"formation_energy_with_its_atom_put_in_its_element_eV": 2.25, "the_same_with_no_atom_moved_eV": 2.32, "element_as": "hcp Sc (space group P6_3/mmc, ferromagnetic in r²SCAN, unlike the real metal; the moments lower that metal by about 40 meV per Sc atom)", "change_of_net_moment_muB": 0.0}, "structure": {"cell": {"a": 3.573, "c": 22.65}, "sites": [["Sc", "6c", 0, 0, 0.2326], ["In", "3a", 0, 0, 0], ["S", "3b", 0, 0, 0.5]], "relaxed_in": "r²SCAN", "starting_structure": "a calculated one from the Alexandria database"}, "ground_state": {"method": "r²SCAN", "program": "dft", "energy_above_hull_meV_per_atom": 23, "magnetic_order": "none"}, "notes_on_the_results": {"notes": ["Relaxing moves the nearest atoms: 3 S by 0.01 Å inwards.", "A learned potential (PET-OMat) gave DFT its first guess, and found no other low minimum by pushing the atoms around this vacancy."]}, "run_times": {"this_property": ["The learned potential PET-OMat, relaxations of a supercell with a vacancy (47 atoms, 1 defect position): 37 s on 16 vCPUs (AMD EPYC).", "r²SCAN relaxation in a fixed cell, 2 runs (16 k-points, 4 steps): 34 s (48 atoms) and 46 s (47 atoms) on 16 vCPUs (Intel Xeon).", "r²SCAN single point, 3 runs (47 atoms): from 54 s (16 k-points, spin-polarised) to 4.1 min (160 k-points) on 16 vCPUs (Intel Xeon), summing to 6.2 min.", "r²SCAN single point, 3 runs: from 5 s (4 atoms, 192 k-points) to 33 s (47 atoms, 16 k-points) on 4 vCPUs, summing to 62 s.", "Together these used 2.2 vCPU-hours.", "Its runs, timed or not, include those on the perfect crystal, but not any shared ones behind its element's energy."]}}